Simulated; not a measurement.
{"formula": "C6H8CdClO3P", "space_group": "C2/c", "property": "relaxed structure and formation energy", "method": {"name": "r²SCAN+rVV10", "program": "dft", "known_error": "On molecular and organic crystals with hydrogen in our tests, none with a Hubbard U, it put 14 formation energies 0.1 eV per atom below their measured enthalpies, and made volumes 5% too small, on average. Its competing phases and elements may have used any of our builds. Put on one zero, their energies agreed within 0.13 meV per atom in nine of ten, but about one magnetic run in fifty ended in another state."}, "notes": ["The hull is built from a list of measured and predicted phases of these elements, in the same method. Most of those were relaxed by a learned potential and then loosely by DFT, which in a few left the potential's cell as it was.", "The formation energy leaves out zero-point energy, which matters with so much hydrogen.", "An organic compound can lie far above the hull and still keep, since its bonds change only over high barriers.", "The groups are judged by their atoms' distances, and leave out bonds to metals.", "A label such as Cd1 counts that element's sites, in the structure's order.", "Our list of phases has no other structure of this formula, so none was compared.", "The gap in r²SCAN+rVV10 is typically 20 to 30% too narrow, by our tests."], "structure": {"cell": {"a": 24.742, "b": 5.821, "c": 13.741, "beta": 120.34}, "sites": [["Cd", "4a", 0, 0, 0], ["Cd", "4e", 0, 0.2323, 0.25], ["H", "8f", 0.058, 0.4333, 0.998], ["H", "8f", 0.061, 0.3933, 0.1125], ["H", "8f", 0.076, 0.2447, 0.8644], ["H", "8f", 0.1644, 0.0693, 0.2491], ["H", "8f", 0.1606, 0.212, 0.0665], ["H", "8f", 0.1705, 0.3935, 0.3804], ["H", "8f", 0.2146, 0.1193, 0.5413], ["H", "8f", 0.2204, 0.4446, 0.6711], ["C", "8f", 0.1605, 0.2672, 0.8102], ["C", "8f", 0.1911, 0.0804, 0.7956], ["C", "8f", 0.1945, 0.4622, 0.8689], ["C", "8f", 0.2108, 0.2183, 0.1005], ["C", "8f", 0.2413, 0.0311, 0.0867], ["C", "8f", 0.2444, 0.4113, 0.1598], ["P", "8f", 0.0793, 0.2606, 0.7653], ["O", "8f", 0.0481, 0.0447, 0.6959], ["O", "8f", 0.0488, 0.4864, 0.708], ["O", "8f", 0.0621, 0.312, 0.0501], ["Cl", "8f", 0.0825, 0.2163, 0.4635]], "relaxed_in": "r²SCAN+rVV10", "before_relaxation": {"source": "a measured one from the Crystallography Open Database", "space_group": "C2/c", "cell": {"a": 25.027, "b": 5.886, "c": 13.885, "beta": 120.39}, "sites": [["Cd", "4a", 0, 0, 0], ["Cd", "4e", 0, 0.2296, 0.25], ["H", "8f", 0.0446, 0.445, 0.9976], ["H", "8f", 0.0592, 0.366, 0.1092], ["H", "8f", 0.0776, 0.252, 0.8612], ["H", "8f", 0.1655, 0.0482, 0.254], ["H", "8f", 0.1685, 0.2119, 0.0696], ["H", "8f", 0.1719, 0.4064, 0.3765], ["H", "8f", 0.2191, 0.1027, 0.5486], ["H", "8f", 0.2253, 0.4624, 0.6694], ["C", "8f", 0.1592, 0.2703, 0.8088], ["C", "8f", 0.1892, 0.0861, 0.7951], ["C", "8f", 0.1931, 0.463, 0.867], ["C", "8f", 0.2135, 0.2157, 0.1018], ["C", "8f", 0.243, 0.0321, 0.0889], ["C", "8f", 0.2468, 0.4078, 0.1601], ["P", "8f", 0.0786, 0.2656, 0.7647], ["O", "8f", 0.0472, 0.054, 0.6952], ["O", "8f", 0.0493, 0.4906, 0.7095], ["O", "8f", 0.061, 0.3102, 0.0489], ["Cl", "8f", 0.0802, 0.2123, 0.4608]]}}, "values": {"formation_energy_eV_per_atom": -0.601, "energy_above_hull_meV_per_atom": 132, "cohesive_energy_eV_per_atom": 4.59, "band_gap_eV": 3.95, "gap_is_direct": false, "least_direct_gap_eV": 4.09, "density_g_per_cm3": 2.39, "volume_Å3_per_atom": 10.67, "magnetic_order": "none", "covalent_groups_of_non_metals_per_formula_unit": {"H2O": 1, "C6H6O2P": 1}, "dimensions_of_bonding": 2, "is_polar": false, "nearest_neighbours_Å": {"H–O": 0.97, "H–C": 1.08, "C–C": 1.39, "H–P": 1.41, "P–O": 1.52, "Cd–O": 2.25, "H–Cl": 2.25}, "neighbours": {"Cd1 and Cd2": "4 O at 2.25 to 2.34 Å and 2 Cl at 2.59 to 2.65 Å [CdO₄Cl₂ octahedron, angles 80 to 100°]", "H1": "1 O at 0.97 Å, facing 1 Cl at 2.25 Å (O–H···Cl 151°)", "H2": "1 O at 0.99 Å, facing 1 O at 1.64 Å (O–H···O 172°)", "H3": "1 P at 1.41 Å", "H4, H5, H6, H7 and H8": "1 C at 1.08 to 1.09 Å", "C1": "2 C at 1.40 Å (120° apart) and 1 P at 1.78 Å", "C2, C3, C4, C5 and C6": "1 H at 1.08 to 1.09 Å and 2 C at 1.39 to 1.40 Å (C–C–C 120°)", "P": "1 H at 1.41 Å, 2 O at 1.52 and 1.53 Å (O–P–O 115°) and 1 C at 1.78 Å", "O1": "1 P at 1.53 Å and 2 Cd at 2.34 Å", "O2": "1 P at 1.52 Å and 1 Cd at 2.28 Å (P–O–Cd 133°)", "O3": "2 H at 0.97 and 0.99 Å (104° apart) and 1 Cd at 2.25 Å", "Cl": "1 H at 2.25 Å (bonded to another atom) and 2 Cd at 2.59 and 2.65 Å (Cd–Cl–Cd 89°)"}, "shortest_distances_of_other_pairs_Å": {"Cd–Cd": 3.69}, "lowest_mixture_of_other_formulas": [{"formula": "CH4", "space_group": "I-43m", "share_of_atoms": 0.5, "formation_energy_eV_per_atom": -0.258, "structure_is_from": "the Materials Project"}, {"formula": "CdP2O6", "space_group": "Pbca", "share_of_atoms": 0.225, "formation_energy_eV_per_atom": -2.211, "structure_is_from": "the Materials Project"}, {"formula": "C", "share_of_atoms": 0.2}, {"formula": "CdCl2", "space_group": "R-3m", "share_of_atoms": 0.075, "formation_energy_eV_per_atom": -1.429, "structure_is_from": "the Materials Project"}], "energy_above_that_mixture_meV_per_atom": 132}, "measured": ["Measured at an unlisted temperature: a = 25.027 Å, b = 5.886 Å, c = 13.885 Å and β = 120.39° (Du et al., Acta Crystallographica C, 1993; COD 2001749). The relaxed volume is 3.2% smaller. In the measured cell, the relaxed fractional coordinates put every atom but H within 0.07 Å of its measured place, and every H within 0.34 Å. A measured place of H is often rough, above all where it was found with X-rays, which hardly see H and put it too near the atom that it is bonded to.", "Measured: volume 11.03 Å³/atom (diffraction)."], "notes_on_the_results": {"notes": ["DFT reaches this structure both by itself and after a learned potential has taken the relaxation's first steps. No distortion of lower symmetry was looked for, except any that an order of spins or orbitals brings, so the crystal may be unstable against one.", "Through its 4 O and 2 Cl, Cd1 shares edges with 2 Cd, and corners with 2 P. Through its 4 O and 2 Cl, Cd2 shares edges with 2 Cd, and corners with 4 P. Through its 1 C and 2 O, P shares corners with 3 Cd.", "The strongest bonds, judged by their lengths, form layers, and the shortest contact between those is H–O at 2.40 Å. Between atoms other than H it is C–C at 3.32 Å.", "The formation energy is relative to hcp Cd, H₂ molecules, graphite, black P (measured enthalpies usually start from red P or else from white P, which lies higher), O₂ molecules and Cl₂ molecules.", "The relaxed crystal is itself among the listed phases, and the Materials Project or the COD lists a sample in its space group.", "No moments survive from a start with parallel spins.", "The band gap is indirect, from the zone-boundary point k = (0.5, 0.5, −0.5) to a point near k = (0.53, 0, −0.16). The least direct gap lies at a point near k = (0.63, 0, −0.11). Here k is in the reciprocal axes of the conventional cell."]}, "run_times": {"relaxation_and_ground_state": ["The learned potential PET-MAD, first guess at the structure, which DFT may not use (80 atoms): 41 s on 4 vCPUs (AMD EPYC).", "r²SCAN+rVV10 single point, 2 runs (80 atoms, 16 k-points, spin-polarised): 20 to 22 s each on 16 vCPUs (AMD EPYC).", "r²SCAN+rVV10 relaxation, 3 runs (80 atoms): from 29 s (60 k-points, 2 steps) to 38 s (16 k-points, 10 steps) on 16 vCPUs (AMD EPYC), summing to 98 s.", "r²SCAN+rVV10 single point with band energies, 3 runs (80 atoms, 16 k-points): from 24 s (bands at 22 k-points) to 47 s (bands at 60 k-points) on 16 vCPUs (AMD EPYC), summing to 1.7 min.", "Together these used 68 vCPU-minutes."]}}